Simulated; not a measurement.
{"formula": "Sc6PtAu5", "space_group": "Immm", "property": "electric field gradients and quadrupole couplings", "method": {"name": "r²SCAN", "program": "dft", "known_error": "In our tests on 74 crystals, 83 quadrupole couplings of various elements lay typically 10% from the measured ones, and within 25% four times in five, though small ones can be far off."}, "notes": ["Spin–orbit coupling is left out, which can move the gradients at and beside Pt and Au. In our tests it moved some heavy elements' by next to nothing, and Bi's in Bi₂Se₃ by over half."], "caution": "Some of these results are doubtful; see the notes after them.", "values": {"sites": null}, "structure": {"cell": {"a": 4.763, "b": 6.734, "c": 14.281}, "sites": [["Sc", "4g", 0, 0.2423, 0], ["Sc", "8l", 0, 0.2542, 0.3366], ["Pt", "2b", 0, 0.5, 0.5], ["Au", "2c", 0.5, 0.5, 0], ["Au", "4i", 0, 0, 0.1726], ["Au", "4j", 0.5, 0, 0.335]], "relaxed_in": "r²SCAN", "starting_structure": "a calculated one from the Alexandria database"}, "ground_state": {"method": "r²SCAN", "program": "dft", "energy_above_hull_meV_per_atom": 6, "magnetic_order": "none"}, "notes_on_the_results": {"notes": ["The gradients are for atoms at rest. Vzz is the tensor's principal value of largest size, in 10²¹ V/m², and η its asymmetry. C_Q is the size of eQVzz/h, for ¹⁹⁷Au, which has spin 3/2 and Q = +547 mb (Stone, IAEA, INDC(NDS)-0833, 2021). A site's number counts its element's sites in the structure's order. None is given as a value, since a gradient at Au didn't settle.", "At Au1, Vzz = −1.27 along a and η = 0.16, so ¹⁹⁷Au has C_Q = 16.8 MHz and its NQR line at 8.45 MHz. A coarser mesh of k-points changes it by 11%.", "The gradient at Au2 didn't settle, since its Vzz of about −0.16 changes by 0.14 on a coarser mesh of k-points.", "At Au3, Vzz = −0.78 along c and η = 0.50, so ¹⁹⁷Au has C_Q = 10.3 MHz and its NQR line at 5.37 MHz. A coarser mesh of k-points changes it by 25%.", "By Löwdin's projections, Au1's d orbitals hold 9.60 electrons, and dxy + dx²−y² − (dxz + dyz)/2 − dz² is −0.01, with z along the axis of Vzz; Au3's d orbitals hold 9.61 electrons, and dxy + dx²−y² − (dxz + dyz)/2 − dz² is 0.00, with z along the axis of Vzz. These counts move charge from anions to cations, so they compare only between sites with like neighbours, and to about 0.03 electron. A positive imbalance makes Vzz more positive, but uneven p orbitals, which aren't counted, often outweigh it.", "Vzz at other sites: Sc1 −0.61 (with η = 0.89, so of unsure sign), Sc2 −0.62, Pt −2.27.", "At another element's site that isn't called unsure, a coarser mesh of k-points may change the gradient by up to a quarter, or by 0.04 × 10²¹ V/m² where it is small."]}, "run_times": {"this_property": ["r²SCAN single point with electric field gradients, 2 runs (12 atoms, 800 eV cutoff): 31 s (432 k-points) and 49 s (960 k-points) on 16 vCPUs (AMD EPYC).", "r²SCAN single point (12 atoms, 432 k-points): 16 s on 16 vCPUs (AMD EPYC).", "Together these used 26 vCPU-minutes."]}}